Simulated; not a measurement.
{"film": "PtSi", "face": "PtSi(011)", "precursor": "Pt(MeCp)(CH3)3", "co_reactants": ["SiH2Cl2"], "abbreviations": {"MeCpH": "1-methylcyclopentadiene, C6H8", "MeCp": "methylcyclopentadienyl, C6H7"}, "about": "A calculated cycle of thermal atomic layer deposition (ALD), in growth on one face of the film itself, so it says nothing of nucleation on another material. Its values are calculated, and use a measurement only where they say so. The precursor and the process may never have been tried, and volatility wasn't calculated. * marks an adsorbed species, (g) a gas and (s) a solid. Formulas show which atoms are joined, and no multiple bonds.", "caveat": "In rev-vdW-DF2's tests of this slab with Cl, CO and an adatom, a finer k-mesh than the energies' moved an energy of adsorption by up to 0.02 eV (1.4%), and more held layers by 0.11 eV (9.7%), where the percentages are of those energies' mean size.", "series": ["Thermal ALD on PtSi(011) with SiH2Cl2, in which the metal's precursor changes", "Thermal ALD on PtSi(011) from Pt(MeCp)(CH3)3, in which the co-reactant changes", "Thermal ALD from Pt(MeCp)(CH3)3 and SiH2Cl2, in which the film or its face changes"], "conditions": "Pt(MeCp)(CH3)3 at 10 Pa for 2 s, then SiH2Cl2 at 100 Pa for 10 s, each followed by 5 s in vacuum.", "method": {"slab": "The slab was cut from the crystal at rev-vdW-DF2's lattice (a = 5.657, b = 3.626, c = 5.967 Å), and is 8.2 Å thick, with its lowest 50% of atoms held and Si outermost. In rev-vdW-DF2 it had the lowest surface energy of 37 endings of 9 low-index faces that aren't polar, each in its smallest cell, at chemical potentials midway between those of the film's equilibria with its two neighbouring solids.", "dft": "Plane-wave PAW DFT in our DFT code. Each adsorbed fragment and each step was calculated alone on a slab about 11 to 14 Å wide. Learned potentials proposed poses and paths, and rev-vdW-DF2 gave the structures and the adsorbates' harmonic vibrations. r²SCAN+rVV10, optB88-vdW and RPBE are single points on those. optB88-vdW is close kin to rev-vdW-DF2, so their agreement shows little. RPBE has no dispersion, and can leave a molecule unbound on those structures, which acts as a false barrier to its landing, so its kinetics means little for bulky precursors.", "network": "The steps were listed by rule: the loss of each ligand, the scissions of small fragments, chosen transfers of H and of ligands, and the ways to volatile products. A step outside that list may be faster. A metal complex or silane that any of our cycles doses is taken only in the pose in which it lands, even where a step makes it on the face. Some have a form that is lower by 0.2 to about 2 eV, so such a step can be far too slow. A larger ligand breaks down only by the one or two routes that a rough search with the learned potential PET-MAD found easiest, and takes H in one order. That choice matters: for one Ru precursor, adding other cycles' carbon fragments cut the growth 7 to 600 times, and the precursor's own deposition thousands of times.", "rates": "Harmonic transition-state theory, on the adsorbates' own modes less a saddle's lowest, with those under 50 cm⁻¹ raised to that, and ideal gases with their full entropy. There's no tunnelling, and equivalent paths count once. Diffusion and a molecule's landing in its adsorbed state are assumed to have no barrier. An atom joins or leaves a solid, with no barrier, as a bare adatom. On a flat face a lone one usually lies well above the solid, so the last ligand may leave more easily at a real step or island. A metal atom can also do so with one of the face's O, as at a kink, and in a further run with one halogen. Either can give etching, which may or may not be real. Where DFT's layers of a compound film's own elements, or of Al or Zn, gather into islands, atoms also pass straight between those and the solids, which can speed etching as well as growth, though a step's values are a lone adatom's. Other atoms first have to leave theirs.", "simulation": "Our own mean-field rate equations, with 15 sites a nm² and nothing fitted to measurements, ran from the clean face for up to 100 cycles. Residues can go on building up for thousands, so even a growth that isn't marked as still changing may later fall, or stop. By-products never return, one with a metal, Si or B but no C or H leaves no faster than its vapour pressure in that functional allows (where it isn't also a reactant, and the calculated solids and 100 Pa of O2 can make it up; RPBE's is often many powers of ten above the others', and can give false etching), and the face keeps its structure. In a cycle, residues stay on top and block the face, and a solid that their chemical potentials favour is only noted. The precursor was also run by itself, on the steps that all its cycles on this face share, and once more with its metal's carbides, nitrides, oxides and phosphides free to grow and one atomic layer of the film within reach. Any carbon of its own can also become graphite, with no barrier, in a third such run, and in no other. In those three its own O, and its N except on a nitride, are crowded as its other fragments are. No other solid has a surface of its own, so the model can miss the growth of an oxide that ends a real window. The cycles ended sooner only where they repeated exactly, or were very slow to integrate. Any others are marked as still changing if their deposit varied by over 5% plus 0.005 atoms a nm² in the last 30, unless they swing. A swing's mean can depend on the time steps. The metal and each calculated compound of the film's two elements can grow, with no barrier to nucleation or to mixing, though a bare metal atom reaches a compound only through its pure solid, and one atomic layer of the earlier film can react in each cycle, or in the whole of a reactant's run by itself. Many windows rest on that depth. Pt2Si3 is left out, as it's unstable to PtSi and Si at 300 °C in all four functionals. Si or B that nothing takes up stays adsorbed, so its dose limits itself by assumption. Bare foreign adatoms that are under 1e-20 a site name no solid, unless the face also holds islands of them, or bare carbon chains. A gas whose solids weren't calculated is assumed to have another halide's vapour pressure: PtCl2 takes PtI2's. In rev-vdW-DF2 at 300 °C, 37 pairs of one metal's like chlorides, bromides and iodides, of which at least one was under 100 Pa, differed by a mean 0.8 powers of ten (6% of the free energy of vaporisation), and Mo's and Rh's fluorides by up to 4.", "crowding": "A fragment's binding weakens as in DFT's layers of it, or of one with the same two or more atoms other than H, and steeply beyond the densest, which a small cell can make too sharp for a large ligand. Any other, and NH3, is raised by the layer's spreading pressure times its van der Waals footprint, and if it's volatile by at most its binding. Any attraction in DFT's layers is left out, unless single atoms gather into islands. A gas with a calculated vapour pressure counts as volatile above 1e-4 Pa, a sharp switch that can itself start or stop the growth. Only this cycle's own layers lend their curves, so another cycle on this face may crowd the same fragment differently. A molecule that may lie on top of the layer takes almost no room, so one that evaporates slowly can pile up past a layer. A metal complex's saddle is raised as its reactants are, and any other by the mean of its two sides. There are no hydrogen bonds between unlike species, so NH3 and H2O are hindered too much. In 5678 of our rev-vdW-DF2 calculations of a fragment or a saddle in a layer of another, made after this rule was chosen, the mean rise was 0.52 eV, and 0.80 eV by this rule, whose mean error was 0.50 eV (77% of the rises' mean size). 40% of those layers were of O, CO, Cl or F, and 75% on pure metals. A full layer can jam, since a step's products need their whole size in it, which can give a false lack of growth. Growth can be very sensitive to those sizes: making one residue 7% smaller cut one cycle's a hundredfold, and giving fragments that differ only in H their own sizes, in place of one, moved some onsets by over 200 K, in several functionals alike. The model also assumes that H crowds only H, that bare metal atoms crowd only each other, that a co-reactant's own O, N, halogen, Si, B, Al or Zn species crowd only each other (but for O beside a halide or oxide precursor), and that all the rest crowd each other. In DFT's layers those groups do crowd each other. The assumption stands in for a real layer's defects and for reactions on top of it, so the groups' amounts can add up to more than a real face holds. One further run has a single group. Where a layer was calculated in two cells, and its lone fragment binds more strongly in the wider one than in the narrower, that gain is left out, as is any smaller repulsion."}, "checks_against_measurements": ["This model missed our pass mark against published processes (70% of each outcome right, and temperatures within 50 K, better than guessing their median and 75% in order). So did an earlier version, whose cases guided its changes. It ran at its own doses, on flat faces, and is fitted to no case, but wasn't built blind to any. Growth counted, self-limited or not, at any temperature that the paper tried, unless one foreign solid stayed favoured. The figures are rev-vdW-DF2's. Its new cases are too few for a pass. Of 6 processes that grew the metal, it grew it in 3, but all of those are just old cases with one more dose. In 6 that grew an oxide or a nitride, it grew no metal, but nothing else either. For 7 precursors, its temperatures of decomposition were a mean 219 K from the published ones (42% of the absolute temperature; +162 K with its sign), or 120 K (23%; +40 K) if their carbon can become graphite, against 85 K for guessing their median. Many of the published ones are only upper bounds, and one is disputed. On the old cases, which are no test of the changes, it grew the metal in 19 of the 24 that did (RPBE in 4, and rev-vdW-DF2 in 2 if every adsorbate crowds every other), and wrongly in 3 of the 11 that didn't. It was off by 78 K (16%; +58 K) in 18 lowest reported temperatures of growth, against 47 K for guessing, and by 267 K (50%; +255 K) in 8 of decomposition, or 126 K (24%; +37 K) with graphite, against 86 K. Temperatures outside 50 to 650 °C count as those ends, and without graphite 9 of the 15 precursors didn't decompose below 650 °C. Most of the processes that grew the metal burn the ligands of Ru, Rh or Ir, and none confirms the model's growth from a chloride, or of a silicide or an aluminide.", "Against the tabulated enthalpies of 26 whole reactions of 12 precursors (halides, carbonyls and RuO₄), for each molecule of precursor, the mean absolute error was 1.57 eV (47% of the mean size) in rev-vdW-DF2, 1.59 (47%) in r²SCAN+rVV10, 1.94 (57%) in optB88-vdW and 1.76 (52%) in RPBE. Every one was too far uphill in every method, so the methods' spread doesn't show this error. VASP repeated three of them in all but RPBE, and was a further 0.05 to 0.36 eV uphill (2% to 13% of the error). In rev-vdW-DF2, 93 differences between them of over 0.3 eV (5.1 on average) were 15% off, and 95% had the right sign. So rev-vdW-DF2 missed our pass mark (0.5 eV and 15%). For 3 that burn two precursors' ligands, the mean absolute error was 5.53 eV (8.9% of the mean size) in rev-vdW-DF2, 4.46 (7.1%) in r²SCAN+rVV10, 5.67 (9.1%) in optB88-vdW and 4.88 (7.8%) in RPBE. So rev-vdW-DF2 missed our pass mark (the same).", "Against 15 barriers of small molecules on Ru, Rh, Ir and NiAl, derived from measurements (three are those of functionals that match molecular beams, one of them RPBE), the mean absolute error was 0.41 eV (46% of the mean size) in rev-vdW-DF2, 0.50 (55%) in r²SCAN+rVV10, 0.35 (39%) in optB88-vdW and 0.16 (18%) in RPBE. On average rev-vdW-DF2 put the 7 from the gas 0.56 eV (77%) too low, the 5 splittings on the surface 0.29 eV (31%) too low and the 3 recombinations 0.28 eV (22%) too high. In rev-vdW-DF2, 29 differences between them of over 0.2 eV (0.87 on average) were 58% off, and 86% had the right sign. So rev-vdW-DF2 missed our pass mark (0.2 eV and 25%, with differences under 50% off and 85% right in sign). RPBE met it. Trends between faces are barely tested. No measured case had a halogen, a precursor or a large ligand, or was on Mo or a silicide.", "Against 9 binding energies of H, O and small molecules on Ru, Rh and Ir, derived from measurements, the mean absolute error was 0.33 eV (29% of the mean size) in rev-vdW-DF2, 0.49 (43%) in r²SCAN+rVV10, 0.33 (29%) in optB88-vdW and 0.29 (25%) in RPBE. In rev-vdW-DF2, all of them were too strong. RPBE's error is mostly that of NH₃ and two alkanes, which it binds too weakly or not at all. In rev-vdW-DF2, 7 differences between them of over 0.2 eV (0.61 on average) were 25% off, and 100% had the right sign. So rev-vdW-DF2 missed our pass mark (0.2 eV and 25%, with differences under 50% off and 85% right in sign). Trends between faces are barely tested. No measured case had a halogen, a precursor or a large ligand, or was on Mo or a compound."], "this_network": {"fragments": 90, "steps": {"with a saddle": 125, "with no saddle on their lowest proposed path": 4, "with an estimated top": 2, "dropped, since a fragment of theirs falls apart by itself": 1}, "layers": 13}, "how_steps_are_given": "Each functional's list is the reaction energy and the barrier (electronic, in eV), and log10 of the rate constant per second at 200, 300 and 400 °C. All are for the bare face, and count from reactants that lie apart, so crowding changes them. A rate is the constant times each reactant's coverage, and a landing's is for one site at its dose's pressure. The bonds and the prefactor are rev-vdW-DF2's, and the prefactor goes with the electronic barrier at 300 °C. The lists of fastest steps rank only scissions, chosen transfers and desorption, and not additions or most other reverse steps, which may be faster.", "cycle": {"simulation": "rev-vdW-DF2's at 500 °C", "outcome": "self-limited growth, with solid C favoured", "its last cycle's balance for each Pt atom, to two figures, without traces but with side reactions, which an endless supply of gas can make huge": "Pt(MeCp)(CH3)3(g) + 120 SiH2Cl2(g) → 0.97 PtSi(s) + cyclo[C(CH2)CHCHCHCH](g) + 120 SiCl2(g) + 1.3 C2H4(g) + 0.17 C2H2(g) + 120 H2(g) + 2 HCl(g)", "route": "One closed route along that cycle's net flows, for one unit of PtSi. Others run beside it, so its net reaction needn't be the balance.", "net": {"reaction": "Pt(MeCp)(CH3)3(g) + SiH2Cl2(g) → PtSi(s) + cyclo[C(CH2)CHCHCHCH](g) + 3/2 C2H4(g) + 2 H2(g) + 2 HCl(g)", "electronic energy, and free energy at 200, 300 and 400 °C with each gas at 1 bar, in eV": {"rev-vdW-DF2": [1.67, -1.54, -2.11, -2.67], "r²SCAN+rVV10": [2.08, -1.13, -1.69, -2.26], "optB88-vdW": [1.79, -1.43, -1.99, -2.56], "RPBE": [1.47, -1.75, -2.31, -2.87]}, "agreement": "The functionals agree on the sign at 300 °C, where they differ by up to 0.62 eV, or 31% of its mean size.", "by_other_methods": {"about": "Enthalpy at 298 K, partly from measurement. The gases and the solid's free atoms are in each method, in Gaussians, with rev-vdW-DF2's vibrations. The atoms condense by their elements' measured enthalpies of sublimation (CRC Handbook, 2000), and a compound forms from its elements in rev-vdW-DF2. It has no spin–orbit coupling, whose lowering of a heavy atom would put deposition further downhill. No rate or simulation uses it. Against the tabulated enthalpies of 12 reductions of gaseous halides and oxides by H₂, the mean absolute error was 0.46 eV (20% of the mean size) in ωB97M-V, 0.55 (23%) in ωB97M(2) and 0.35 (15%) in CCSD(T). So ωB97M-V missed our pass mark (0.5 eV and 15%). On the 26 reactions by which the slabs' methods were checked, the mean absolute error was 0.72 eV (21% of the mean size) in ωB97M-V, 0.85 (25%) in ωB97M(2) and 0.32 (9.4%) in CCSD(T). On the 3 that burn ligands, the mean absolute error was 1.68 eV (2.7% of the mean size) in ωB97M-V, 1.68 (2.7%) in ωB97M(2) and 0.32 (2.1%) in CCSD(T) (on the 1 that gave a value). No scored case had Rh or Ir.", "enthalpy_at_25_°C_eV": {"CCSD(T)": 1.08, "ωB97M-V": 1.0, "ωB97M(2)": 1.5}}}, "doses": [{"dose": "Pt(MeCp)(CH3)3", "sum": "Pt(MeCp)(CH3)3(g) + Si* → PtSi(s) + cyclo[C(CH2)CHCHCHCH](g) + 3/2 C2H4(g) + 2 H2(g)", "steps": [{"step": "Pt(MeCp)(CH3)3(g) → Pt(MeCp)(CH3)3*", "rev-vdW-DF2": [-1.02, 0.0, 3.7, 3.6, 3.6], "r²SCAN+rVV10": [-1.26, 0.0, 3.7, 3.6, 3.6], "optB88-vdW": [-1.12, 0.0, 3.7, 3.6, 3.6], "RPBE": [0.07, 0.07, -3.0, -2.7, -2.4]}, {"step": "Pt(MeCp)(CH3)3* → Pt(MeCp)(CH3)2* + CH3*", "rev-vdW-DF2": [-2.87, 0.6, 6.9, 7.9, 8.7], "r²SCAN+rVV10": [-3.25, 6.4, 7.6, 8.4], "optB88-vdW": [-2.82, 0.55, 7.5, 8.4, 9.1], "RPBE": [-2.16, 0.7, 5.8, 7.1, 7.9], "bonds_at_the_saddle": "Pt–C 2.33 Å", "log10_prefactor": 13.2}, {"step": "Pt(MeCp)(CH3)2* → Pt(CH3)2* + (MeCp)*", "rev-vdW-DF2": [-0.61, 0.31, 10.0, 10.5, 10.9], "r²SCAN+rVV10": [-0.74, 0.35, 9.6, 10.2, 10.6], "optB88-vdW": [-0.54, 0.33, 9.8, 10.4, 10.8], "RPBE": [-1.12, 0.32, 9.8, 10.4, 10.8], "bonds_at_the_saddle": "Pt–C 2.76 Å", "log10_prefactor": 13.3}, {"step": "(MeCp)* → cyclo[C(CH2)CHCHCHCH]* + H*", "rev-vdW-DF2": [-0.71, 0.9, 4.9, 6.5, 7.5], "r²SCAN+rVV10": [-0.91, 0.95, 4.4, 6.0, 7.2], "optB88-vdW": [-0.75, 0.8, 6.0, 7.3, 8.3], "RPBE": [-0.6, 0.88, 5.1, 6.6, 7.6], "bonds_at_the_saddle": "C–H 1.79 Å", "log10_prefactor": 14.3}, {"step": "cyclo[C(CH2)CHCHCHCH]* → cyclo[C(CH2)CHCHCHCH](g)", "rev-vdW-DF2": [2.81, 2.81, -10.8, -5.7, -2.2], "r²SCAN+rVV10": [3.29, 3.29, -15.8, -9.9, -5.7], "optB88-vdW": [2.76, 2.76, -10.3, -5.3, -1.8], "RPBE": [1.64, 1.64, 1.7, 4.6, 6.6], "log10_prefactor": 19.0}, {"step": "Pt(CH3)2* → Pt(CH3)* + CH3*", "rev-vdW-DF2": [-0.85, 0.0, 12.8, 12.8, 12.8], "r²SCAN+rVV10": [-0.98, 0.0, 13.0, 13.1, 13.1], "optB88-vdW": [-0.86, 0.0, 13.0, 13.1, 13.0], "RPBE": [-0.94, 0.0, 13.0, 13.0, 13.0], "bonds_at_the_saddle": "Pt–C 3.02 Å", "log10_prefactor": 12.8}, {"step": "Pt(CH3)* → Pt* + CH3*", "rev-vdW-DF2": [-0.53, 0.36, 8.0, 8.7, 9.1], "r²SCAN+rVV10": [-0.62, 0.33, 8.4, 9.0, 9.4], "optB88-vdW": [-0.53, 0.32, 8.4, 9.0, 9.4], "RPBE": [-0.22, 0.46, 7.0, 7.8, 8.4], "bonds_at_the_saddle": "Pt–C 2.85 Å", "log10_prefactor": 11.8}, {"step": "CH3* → CH2* + H*", "times": "3", "rev-vdW-DF2": [0.87, 1.88, -6.5, -3.2, -0.9], "r²SCAN+rVV10": [0.83, 2.0, -7.8, -4.3, -1.8], "optB88-vdW": [0.9, 1.95, -7.2, -3.8, -1.4], "RPBE": [1.0, 2.07, -8.6, -4.9, -2.3], "bonds_at_the_saddle": "C–H 1.79 Å", "log10_prefactor": 13.3}, {"step": "2 CH2* → C2H4*", "times": "3/2", "rev-vdW-DF2": [-1.33, 0.98, 4.3, 6.1, 7.3], "r²SCAN+rVV10": [-1.36, 1.03, 3.7, 5.6, 6.9], "optB88-vdW": [-1.36, 0.9, 5.1, 6.7, 7.9], "RPBE": [-1.52, 0.82, 5.9, 7.4, 8.4], "bonds_at_the_saddle": "C–C 2.93 Å", "log10_prefactor": 14.6}, {"step": "C2H4* → C2H4(g)", "times": "3/2", "rev-vdW-DF2": [1.8, 1.8, -1.3, 1.9, 4.1], "r²SCAN+rVV10": [2.14, 2.14, -4.9, -1.1, 1.6], "optB88-vdW": [1.76, 1.76, -0.9, 2.2, 4.4], "RPBE": [1.32, 1.32, 3.8, 6.1, 7.7], "log10_prefactor": 17.7}, {"step": "2 H* → H2*", "times": "2", "rev-vdW-DF2": [1.23, 1.66, -3.5, -0.6, 1.4], "r²SCAN+rVV10": [1.59, 1.9, -6.1, -2.7, -0.3], "optB88-vdW": [1.2, 1.7, -4.0, -1.0, 1.1], "RPBE": [1.2, 1.7, -3.9, -0.9, 1.2], "bonds_at_the_saddle": "H–H 0.98 Å", "log10_prefactor": 14.0}, {"step": "H2* → H2(g)", "times": "2", "rev-vdW-DF2": [0.05, 0.05, 11.8, 11.7, 11.6], "r²SCAN+rVV10": [0.05, 0.05, 11.8, 11.8, 11.7], "optB88-vdW": [0.07, 0.07, 11.6, 11.5, 11.5], "RPBE": [-0.01, 0.0, 12.4, 12.3, 12.1], "log10_prefactor": 12.2}, {"step": "Pt* → Pt(s)", "reaction_energy_eV": {"rev-vdW-DF2": -0.51, "r²SCAN+rVV10": -0.51, "optB88-vdW": -0.49, "RPBE": -0.42}}, {"step": "Pt(s) + Si* → PtSi(s)", "reaction_energy_eV": {"rev-vdW-DF2": -1.54, "r²SCAN+rVV10": -1.6, "optB88-vdW": -1.52, "RPBE": -1.53}}]}, {"dose": "SiH2Cl2", "sum": "SiH2Cl2(g) → 2 HCl(g) + Si*", "steps": [{"step": "SiH2Cl2(g) → SiH2Cl2*", "rev-vdW-DF2": [-0.36, 0.0, 4.9, 4.9, 4.8], "r²SCAN+rVV10": [-0.4, 0.0, 4.9, 4.9, 4.8], "optB88-vdW": [-0.46, 0.0, 4.9, 4.9, 4.8], "RPBE": [0.22, 0.22, -0.7, 0.0, 0.5]}, {"step": "SiH2Cl2* → SiHCl2* + H*", "rev-vdW-DF2": [-1.32, 0.33, 9.2, 9.7, 10.1], "r²SCAN+rVV10": [-1.6, 0.31, 9.5, 9.9, 10.2], "optB88-vdW": [-1.26, 0.4, 8.5, 9.1, 9.5], "RPBE": [-1.31, 0.34, 9.1, 9.6, 10.0], "bonds_at_the_saddle": "Si–H 1.62 Å", "log10_prefactor": 12.6}, {"step": "SiHCl2* → SiHCl* + Cl*", "note": "Its lowest proposed path had no saddle. Any further barrier is the height of a pose on that path over the lowest one.", "rev-vdW-DF2": [-0.33, 0.27, 10.1, 10.7, 11.1], "r²SCAN+rVV10": [-0.33, 0.37, 9.1, 9.9, 10.4], "optB88-vdW": [-0.28, 0.34, 9.4, 10.1, 10.6], "RPBE": [-0.2, 0.57, 7.0, 8.1, 8.9], "log10_prefactor": 13.1}, {"step": "SiHCl* → SiCl* + H*", "rev-vdW-DF2": [-0.47, 0.46, 8.9, 9.7, 10.3], "r²SCAN+rVV10": [-0.59, 0.41, 9.5, 10.2, 10.7], "optB88-vdW": [-0.42, 0.52, 8.3, 9.2, 9.8], "RPBE": [-0.47, 0.47, 8.9, 9.7, 10.2], "bonds_at_the_saddle": "Si–H 1.96 Å", "log10_prefactor": 13.8}, {"step": "SiCl* → Cl* + Si*", "rev-vdW-DF2": [-0.25, 0.35, 8.9, 9.5, 10.0], "r²SCAN+rVV10": [-0.47, 0.43, 8.0, 8.8, 9.3], "optB88-vdW": [-0.22, 0.36, 8.8, 9.4, 9.9], "RPBE": [-0.34, 0.45, 7.8, 8.6, 9.2], "bonds_at_the_saddle": "Si–Cl 2.35 Å", "log10_prefactor": 12.6}, {"step": "Cl* + H* → HCl*", "times": "2", "rev-vdW-DF2": [1.94, 2.08, -8.4, -4.6, -2.0], "r²SCAN+rVV10": [2.29, 2.4, -11.8, -7.4, -4.4], "optB88-vdW": [1.94, 2.12, -8.8, -5.0, -2.3], "RPBE": [1.93, 2.08, -8.4, -4.6, -2.0], "bonds_at_the_saddle": "Cl–H 1.43 Å", "log10_prefactor": 13.7}, {"step": "HCl* → HCl(g)", "times": "2", "rev-vdW-DF2": [0.24, 0.24, 11.8, 12.1, 12.3], "r²SCAN+rVV10": [0.26, 0.26, 11.6, 11.9, 12.1], "optB88-vdW": [0.28, 0.28, 11.3, 11.7, 12.0], "RPBE": [-0.05, 0.0, 13.0, 13.1, 13.1], "log10_prefactor": 14.2}]}]}, "competing_reactions": {"fastest_steps_of_each_reactant_and_ligand": {"Pt(MeCp)(CH3)3*": [{"step": "Pt(MeCp)(CH3)3* → Pt(MeCp)(CH3)3(g)", "rev-vdW-DF2": [1.02, 1.02, 8.1, 9.8, 11.0], "r²SCAN+rVV10": [1.26, 1.26, 5.5, 7.7, 9.2], "optB88-vdW": [1.12, 1.12, 7.0, 8.9, 10.2], "RPBE": [-0.07, 0.0, 13.0, 13.1, 13.1], "log10_prefactor": 18.7}, {"step": "Pt(MeCp)(CH3)3* → Pt(MeCp)(CH3)2* + CH3*", "values": "as above"}, {"step": "Pt(MeCp)(CH3)3* → Pt(cyclo[C(CH2)CHCHCHCH])(CH3)3* + H*", "rev-vdW-DF2": [-0.86, 0.85, 5.3, 6.6, 7.5], "r²SCAN+rVV10": [-1.14, 0.82, 5.6, 6.8, 7.7], "optB88-vdW": [-0.8, 0.86, 5.2, 6.5, 7.5], "RPBE": [-0.75, 0.85, 5.3, 6.6, 7.5], "bonds_at_the_saddle": "C–H 1.60 Å", "log10_prefactor": 14.1}], "SiH2Cl2*": [{"step": "SiH2Cl2* → SiH2Cl2(g)", "rev-vdW-DF2": [0.36, 0.36, 12.4, 12.9, 13.1], "r²SCAN+rVV10": [0.4, 0.4, 11.9, 12.5, 12.8], "optB88-vdW": [0.46, 0.46, 11.3, 12.0, 12.4], "RPBE": [-0.22, 0.0, 13.0, 13.1, 13.1], "log10_prefactor": 16.0}, {"step": "SiH2Cl2* → SiHCl2* + H*", "values": "as above"}, {"step": "SiH2Cl2* → SiH2Cl* + Cl*", "rev-vdW-DF2": [-1.33, 0.43, 7.9, 8.7, 9.2], "r²SCAN+rVV10": [-1.58, 0.42, 8.1, 8.8, 9.3], "optB88-vdW": [-1.27, 0.52, 6.9, 7.8, 8.5], "RPBE": [-1.34, 0.67, 5.4, 6.6, 7.4], "bonds_at_the_saddle": "Cl–Si 2.43 Å", "log10_prefactor": 12.4}], "CH3*": [{"step": "CH3* → CH2* + H*", "values": "as above"}, {"step": "CH3* → CH3(g)", "rev-vdW-DF2": [3.03, 3.03, -14.7, -9.3, -5.6], "r²SCAN+rVV10": [3.08, 3.08, -15.2, -9.8, -6.0], "optB88-vdW": [2.99, 2.99, -14.3, -9.0, -5.3], "RPBE": [2.65, 2.65, -10.7, -6.0, -2.8], "log10_prefactor": 17.3}], "(MeCp)*": [{"step": "(MeCp)* → cyclo[C(CH2)CHCHCHCH]* + H*", "values": "as above"}]}, "the_precursor_alone": {"about": "One dose and purge of the precursor on the clean face at 400 °C, in rev-vdW-DF2's simulation.", "gases_given_off_less_taken_up_per_nm2": {"H2(g)": 1.8, "Pt(MeCp)(CH3)3(g)": -1.1, "C2H4(g)": 0.32, "cyclo[C(CH2)CHCHCHCH](g)": 0.027}, "left_on_each_nm2": {"CH3*": 2.5, "cyclo[C(CH)CCHCHCH]*": 1.0, "H*": 0.15}, "one_of_its_routes": "5 PtSi(s) + Pt(MeCp)(CH3)3(g) → Pt6Si5(s) + cyclo[C(CH)CCHCHCH]* + 3/2 H2(g) + 3 CH3*", "steps": [{"step": "Pt(MeCp)(CH3)3(g) → Pt(MeCp)(CH3)3*", "values": "as above"}, {"step": "Pt(MeCp)(CH3)3* → Pt(MeCp)(CH3)2* + CH3*", "values": "as above"}, {"step": "Pt(MeCp)(CH3)2* → Pt(CH3)2* + (MeCp)*", "values": "as above"}, {"step": "(MeCp)* → cyclo[C(CH2)CHCHCHCH]* + H*", "values": "as above"}, {"step": "cyclo[C(CH2)CHCHCHCH]* → cyclo[C(CH2)CCHCHCH]* + H*", "note": "Its top isn't a converged saddle, but is held where a learned potential's was.", "rev-vdW-DF2": [0.45, 1.58, -1.6, 1.1, 3.0], "r²SCAN+rVV10": [0.41, 1.71, -2.9, 0.0, 2.0], "optB88-vdW": [0.43, 1.59, -1.7, 1.0, 2.9], "RPBE": [0.33, 1.34, 1.0, 3.2, 4.8], "log10_prefactor": 15.0}, {"step": "cyclo[C(CH2)CCHCHCH]* → cyclo[C(CH)CCHCHCH]* + H*", "rev-vdW-DF2": [-0.11, 1.32, 0.6, 2.8, 4.4], "r²SCAN+rVV10": [-0.25, 1.38, -0.1, 2.3, 3.9], "optB88-vdW": [-0.16, 1.34, 0.3, 2.6, 4.2], "RPBE": [-0.44, 1.12, 2.7, 4.5, 5.8], "bonds_at_the_saddle": "C–H 1.53 Å", "log10_prefactor": 14.4}, {"step": "Pt(CH3)2* → Pt(CH3)* + CH3*", "values": "as above"}, {"step": "Pt(CH3)* → Pt* + CH3*", "values": "as above"}, {"step": "2 H* → H2*", "times": "3/2", "values": "as above"}, {"step": "H2* → H2(g)", "times": "3/2", "values": "as above"}, {"step": "Pt* → Pt(s)", "values": "as above"}, {"step": "6 PtSi(s) → Pt6Si5(s) + Si*", "reaction_energy_eV": {"rev-vdW-DF2": 0.8, "r²SCAN+rVV10": 0.7, "optB88-vdW": 0.73, "RPBE": 0.7}}, {"step": "Pt(s) + Si* → PtSi(s)", "values": "as above"}]}, "by_thermodynamics": {"about": "Each reactant's most favourable overall reaction by itself or with the film, whatever its rate, among the calculated solids and this network's gases, by rev-vdW-DF2's free energy at 300 °C.", "Pt(MeCp)(CH3)3": {"reaction": "PtSi(s) + Pt(MeCp)(CH3)3(g) → Pt2Si(s) + 5 C(s) + 4 CH4(g)", "electronic energy, and free energy at 200, 300 and 400 °C with each gas at 1 bar, in eV": {"rev-vdW-DF2": [-5.59, -7.23, -7.54, -7.83], "r²SCAN+rVV10": [-5.88, -7.52, -7.82, -8.11], "optB88-vdW": [-5.68, -7.32, -7.62, -7.92], "RPBE": [-5.17, -6.81, -7.12, -7.41]}, "agreement": "The functionals agree on the sign at 300 °C, where they differ by up to 0.70 eV, or 9% of its mean size."}, "SiH2Cl2": {"reaction": "SiH2Cl2(g) → 1/2 Si(s) + 1/2 SiCl4(g) + H2(g)", "electronic energy, and free energy at 200, 300 and 400 °C with each gas at 1 bar, in eV": {"rev-vdW-DF2": [-0.11, -0.29, -0.31, -0.35], "r²SCAN+rVV10": [-0.09, -0.27, -0.3, -0.33], "optB88-vdW": [-0.08, -0.26, -0.29, -0.32], "RPBE": [0.05, -0.13, -0.16, -0.19]}, "agreement": "The functionals agree on the sign at 300 °C, where they differ by up to 0.15 eV, or 57% of its mean size."}}, "decomposition_in_the_gas": {"method": "Single points in Gaussian bases in our DFT code, on PBE0-D3(BJ) structures, for the single steps that a search with the learned potential OrbMol-v2 found likeliest. Saddles have transition-state theory's rates, and bonds that break without one a ceiling, from rejoining at every collision. The rates are for 10 Pa of the vapour in 100 Pa of N2, and are forward ones alone, so less is lost where the products rejoin. Surfaces, chains and routes of several steps aren't counted, and can be far faster. Against 5 measured rates of silanes' and aluminium alkyls' eliminations at high pressure, the rates were off by a mean factor of 18.1 in ωB97M-V, 19.8 in PBE0-D3(BJ) and 86.0 in r²SCAN-D4. As free-energy barriers, in ωB97M-V, 8 differences between them of over 0.2 eV (0.68 on average) were 29% off, and 100% had the right sign. So ωB97M-V missed our pass mark (tenfold, with differences under 50% off and 85% right in sign). No transition metal's rate was checked, nor the slowing at low pressure. These rates aren't in the simulation.", "Pt(MeCp)(CH3)3": {"fastest_at_400_°C": "Pt(MeCp)(CH3)3 → Pt(MeCp)(CH3)2 + CH3", "doubts": ["The total lacks Pt(MeCp)(CH3)3 → Pt(MeCp)(CH2)(CH3) + CH4, which has no rate but may be faster."], "log10 of a ceiling on the calculated channels' forward rate per second at 200, 300 and 400 °C": {"ωB97M-V": [-5.0, -0.8, 2.1], "PBE0-D3(BJ)": [-4.4, -0.4, 2.5], "r²SCAN-D4": [-3.2, 0.7, 3.4], "ωB97M(2)": [-6.5, -2.1, 1.0], "CCSD(T)": [-6.0, -1.7, 1.4]}}, "SiH2Cl2": {"fastest_at_400_°C": "SiH2Cl2 → SiHCl + HCl", "log10 of the calculated channels' forward rate per second at 200, 300 and 400 °C": {"ωB97M-V": [-18.9, -13.3, -9.4], "PBE0-D3(BJ)": [-17.4, -12.1, -8.4], "r²SCAN-D4": [-18.2, -12.7, -8.9], "ωB97M(2)": [-19.7, -14.0, -10.0], "CCSD(T)": [-19.3, -13.6, -9.7]}}}}, "simulated_growth": {"about": "Simulated every 25 °C. Growth is the metal's atoms a nm² in the last cycle, and counts from 0.15. It's unlimited, as in chemical vapour deposition, if it's over 30 or if a dose of the precursor by itself still deposits over a quarter as much after 200 to 1,900 s of it, on the shared steps, which lack any traps or routes that this cycle's add. That deposit may then still be changing, by tenfold or more. What one reactant deposits otherwise is named at about that share, and etching is a net loss of the metal. Such rates assume an endless supply of gas. Self-limited growth needn't be saturated, since the cycle may clear the residues that stop a reactant by itself. A window is where growth is self-limited, the metal's share of the deposit is within 9 at.% of the film's, the precursor doesn't go on depositing with its residues, and no foreign solid is named. One is named only if it's favoured at the end of every dose (in unlimited growth, of the precursor's), among the elements and the incomplete set of compounds, nearly all binary, that were calculated. The face also has to hold over one atom a nm² of each of its foreign elements, even if only in whole ligands, so a solid may be favoured within a window too. Of several, the one that gains most for each of its atoms is named, though another may be more stable. Wherever growth passed those tests as self-limited, up to five cycles were also run with the precursor's dose 100 times as long, and likewise with that of any co-reactant with Al or Zn. The precursor's part of a deposit is its metal, and that co-reactant's is all the rest. Unless that part was then under 4.5 atoms a nm², or under 7.5 times the usual growth, whole runs followed with the dose 10 and 100 times as long, and one that swings gives its mean. A rise from one length to the next is steep if each usual dose's length adds over 0.15 atoms a nm², and over a quarter of the usual growth. Growth doesn't count as self-limited where that part passes 45 atoms a nm² (80 for the precursor on a metal, with a co-reactant of Si or B, or with one of Al or Zn where the precursor alone deposits under 0.15) with or after a steep rise, even if it then levels off. Where the hundredfold dose gave under 45, but over 13.5 and over 22.5 times the usual growth, a dose 1,000 times as long was run too, which counts only if its own rise is steep. All those runs start from the clean face, which a longer dose can poison sooner, so a rise can be missed. The amounts are given up to 400 °C, and not for the further runs. All four functionals put every checked deposition from a halide, a carbonyl or RuO4 too far uphill, by about half of its enthalpy's mean size, so a lack of growth, or etching, may be false even where they agree.", "doubt": "Any metal from the precursor by itself grows at this compound face's rates, though it would soon cover the face, so such growth may be false. The precursor's carbon has no sink in the model's main runs, so any that stays shuts the face, and limits the growth by assumption. A lack of deposition by the precursor alone, or a window's upper end, is therefore no sign that it's stable. In the other limit, if its carbon can also become graphite with no barrier, which may be too easy, the precursor alone still stops up to 650 °C in rev-vdW-DF2. Other residues, or fragments that don't reach bare C, can still shut the face, so that is no sign of stability either. Near or below the simulated amounts of Si*, DFT's layers rebuild the face or react, so their saturation is unsure, and a real face may go on reacting.", "rev-vdW-DF2": {"outcomes": {"50 to 175 °C": "no growth of PtSi", "200 to 475 °C": "no growth of PtSi, with solid C favoured", "500 to 650 °C": "self-limited growth, with solid C favoured"}, "°C": [100, 150, 200, 250, 300, 350, 400], "Pt in a cycle": [0, 0, 0, 0, 0, 0.015, 0.032], "Si in a cycle": [0, 0, 0, 0, 0, 0.014, 0.032], "Pt from the precursor alone, with no sink for its carbon": [0, 0, 0, 0, 0, 0.014], "Pt from the precursor alone, if its residues can form solids, and its carbon graphite, with no barrier": [0, 0, 0, 0, 0, 0.014], "still_changing_in_the_last_cycle": "375 °C", "C left in broken ligands by its first dose": [6.1, 6.1, 6.1, 6.1, 6.0, 5.9, 6.2], "at_400_°C_where_the_cycles_give_no_growth": {"most_limiting_step": "cyclo[C(CH2)CHCHCHCH]* → cyclo[C(CH2)CHCHCHCH](g), in the dose and purge of Pt(MeCp)(CH3)3. Its barrier on the bare face is 2.81 eV. Made ten times faster both ways, it raises the growth a few cycles later from 0.032 to 0.11, the most of 22 tried that pile up no residue. Over the last 20 of 200 more cycles the mean growth is 0.075 with that haste, and 0.032 without."}}, "r²SCAN+rVV10": {"outcomes": {"50 to 225 °C": "no growth of PtSi", "250 °C": "no growth of PtSi, with solid SiC favoured", "275 to 525 °C": "no growth of PtSi, with solid C favoured", "550 to 575 °C": "no growth of PtSi, with solid SiC favoured", "600 to 650 °C": "no growth of PtSi, with solid C favoured"}, "°C": [100, 150, 200, 250, 300, 350, 400], "Pt in a cycle": [0, 0, 0, 0, 0, 0, 0.0065], "Si in a cycle": [0, 0, 0, 0, 0, 0, 0.0058], "Pt from the precursor alone, with no sink for its carbon": [0, 0, 0, 0, 0, 0, 0.011], "Pt from the precursor alone, if its residues can form solids, and its carbon graphite, with no barrier": [0, 0, 0, 0, 0, 0, 0.011], "C left in broken ligands by its first dose": [6.1, 6.1, 6.1, 6.1, 6.1, 6.1, 6.2], "at_400_°C_where_the_cycles_give_no_growth": {"most_limiting_step": "Pt(MeCp)(CH3)3* → Pt(MeCp)(CH3)2* + CH3*, in the dose and purge of Pt(MeCp)(CH3)3. Its barrier on the bare face is 0.65 eV. Made ten times faster both ways, it raises the growth a few cycles later from 0.0062 to 0.014, the most of 7 tried that pile up no residue. Over the last 20 of 200 more cycles the mean growth is 0.0094 with that haste, and 0.0038 without."}}, "optB88-vdW": {"°C": [100, 150, 200, 250, 300, 350, 400], "Pt in a cycle": [0, 0, 0, 0, 0, 0.028], "Si in a cycle": [0, 0, 0, 0, 0, 0], "Pt from the precursor alone, with no sink for its carbon": [0, 0, 0, 0, 0], "Pt from the precursor alone, if its residues can form solids, and its carbon graphite, with no barrier": [0, 0, 0, 0, 0], "C left in broken ligands by its first dose": [6.1, 6.1, 6.1, 6.0, 5.8], "at_400_°C_where_the_cycles_give_no_growth": {"most_limiting_step": "cyclo[C(CH2)CHCHCHCH]* → cyclo[C(CH2)CHCHCHCH](g), in the dose and purge of Pt(MeCp)(CH3)3. Its barrier on the bare face is 2.76 eV. Made ten times faster both ways, it raises the growth a few cycles later from 0.074 to 0.22, the most of 19 tried that pile up no residue. Over the last 20 of 200 more cycles the mean growth is 0.36 with that haste, and 0.061 without."}}, "RPBE": {"outcomes": {"50 to 650 °C": "no growth of PtSi"}, "°C": [100, 150, 200, 250, 300, 350, 400], "Pt in a cycle": [0, 0, 0, 0, 0, 0, 0], "Si in a cycle": [0, 0, 0, 0, 0, 0, 0], "Pt from the precursor alone, with no sink for its carbon": [0, 0, 0, 0, 0, 0, 0], "Pt from the precursor alone, if its residues can form solids, and its carbon graphite, with no barrier": [0, 0, 0, 0, 0, 0, 0], "C left in broken ligands by its first dose": [0, 0, 0, 0, 0, 0, 0], "at_400_°C_where_the_cycles_give_no_growth": {"left_on_each_nm2": {"Cl*": 1.7, "Si*": 1.0, "H*": 0.054}, "most_limiting_step": "Pt(MeCp)(CH3)3* → Pt(MeCp)(CH3)2* + CH3*, in the dose and purge of Pt(MeCp)(CH3)3. Its barrier on the bare face is 0.70 eV. Made ten times faster both ways, it raises the growth a few cycles later from 1.1e-06 to 8.2e-06, the most of 22 tried that pile up no residue. Over the last 20 of 200 more cycles the mean growth is 8.2e-06 with that haste, and 1.1e-06 without."}}, "rev-vdW-DF2, if every adsorbate crowds every other": {"50 to 225 °C": "no growth of PtSi", "250 to 350 °C": "no growth of PtSi, with solid C favoured", "375 to 650 °C": "no growth of PtSi"}, "rev-vdW-DF2, if a metal atom can join or leave the film with one halogen, as at a kink": {"50 to 175 °C": "no growth of PtSi", "200 to 475 °C": "no growth of PtSi, with solid C favoured", "500 to 650 °C": "self-limited growth, with solid C favoured"}}, "one_simulated_cycle": {"about": "Only the largest amounts are given.", "doses": [{"dose": "Pt(MeCp)(CH3)3", "gases_given_off_less_taken_up": {"H2(g)": 0.63, "cyclo[C(CH2)CHCHCHCH](g)": 0.059, "C2H2(g)": 0.034, "HCl(g)": 0.018, "CH3(g)": 0.0055}, "left_after_its_purge": {"Si*": 7.6, "cyclo[C(CH)CCHCHCH]*": 1.5, "Cl*": 1.1, "cyclo[C(CH)CCCHCH]*": 1.0}, "change_in_solids": {"PtSi(s)": 0.2}}, {"dose": "SiH2Cl2", "gases_given_off_less_taken_up": {"SiH2Cl2(g)": -26, "SiCl2(g)": 25, "H2(g)": 25, "HCl(g)": 0.4, "cyclo[C(CH2)CHCHCHCH](g)": 0.15}, "left_after_its_purge": {"Si*": 7.8, "cyclo[C(CH)CCHCHCH]*": 1.4, "Cl*": 1.2, "cyclo[C(CH)CCCHCH]*": 0.96}, "change_in_solids": {}}]}, "simulated_window_up_to_400_°C": {"rev-vdW-DF2": "none", "r²SCAN+rVV10": "none", "optB88-vdW": "none", "RPBE": "none", "agreement": "No functional has one.", "rev-vdW-DF2, if every adsorbate crowds every other": "none", "rev-vdW-DF2, if a metal atom can join or leave the film with one halogen, as at a kink": "none"}}